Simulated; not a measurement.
{"formula": "MgFe4P12", "space_group": "Im-3", "property": "orbital make-up of the electronic states", "method": {"name": "r²SCAN, with Löwdin's projections of the states", "program": "our DFT code", "known_error": "In our tests on 61 crystals, our DFT code and VASP agreed within 0.05 eV on a centre and 1 point on a share nine times in ten, but another choice of orbitals often changes a share by 10 to 60% of itself, and typically moves a centre by 0.1 eV, or by 0.3 for an early metal's d and 0.7 for a metal's p."}, "notes": ["Our DFT code projects the states on free atoms' orbitals, made orthogonal by Löwdin's method, and our own script averages over energy, so counts and shares are approximate.", "A shell's centre is the mean energy of the middle 80% of its filled states, over all its element's atoms, and its marks are the means around their 10% and 90% points. Its count includes its share of the bonds, so a formally empty shell has one too.", "Energies are from the Fermi level, and states are counted down to −12 eV, or −17 for P 3p. A shell may have gaps between its marks, so its centre is a mean and needn't be a level. Weight in a distant band can pull a mark far out, and the centre too.", "Densities of states are of both spins, and are converged to about 5%, except beside narrow peaks and in dips. Those at the Fermi level are averaged over about 0.1 eV, so beside a steep edge they take in its tail.", "The rest of the states lies in shells that aren't named, such as most elements' outer s, or in no orbital, as between the atoms. Most metals' empty p shells aren't projected on, so their neighbours' counts and shares take in part of that weight.", "The remaining notes are on the crystal's structure and ground state.", "r²SCAN puts the magnetic metals Cr, Fe and Co too low in energy beside many of their compounds, so one that has been made can seem unstable, most of all where that element is among its competing phases.", "r²SCAN can give a metal moments that are too large, or that the real one lacks, and can choose the wrong order."], "caution": "The crystal's structure or ground state is in some doubt; see the notes after the results.", "structure": {"cell": {"a": 7.758}, "sites": [["Mg", "2a", 0, 0, 0], ["Fe", "8c", 0.25, 0.25, 0.25], ["P", "24g", 0, 0.147, 0.3516]], "relaxed_in": "r²SCAN", "starting_structure": "a calculated one from the Alexandria database"}, "values": {"filled_shells": {"Fe 3d": {"electrons_per_atom": 7.1, "centre_eV": -1.65, "lower_mark_eV": -4.4, "upper_mark_eV": -0.4}, "P 3p": {"electrons_per_atom": 3.5, "centre_eV": -4.06, "lower_mark_eV": -9.4, "upper_mark_eV": -1.1}}, "states_at_the_fermi_level_per_eV_per_atom": 0.37, "mean_states_per_eV_per_atom_in_ranges_from_the_fermi_level": {"−1.5 to 0 eV": 0.91, "−0.3 to 0 eV": 0.43, "0 to 0.3 eV": 0.32, "0 to 1.5 eV": 0.15}, "shares_at_the_fermi_level_percent": {"Fe 3d": 62, "P 3p": 30, "the rest": 9}, "states_at_the_fermi_level_per_eV_per_atom_of_its_element": {"Fe 3d": 0.96, "P 3p": 0.16}}, "ground_state": {"method": "r²SCAN", "program": "our DFT code", "energy_above_hull_meV_per_atom": 99, "magnetic_order": "ferromagnetic"}, "notes_on_the_results": {"notes": ["Within 1.5 eV of the Fermi level the density of states, per eV and atom and averaged over about 0.1 eV, is highest (1.24) at −0.60 eV. It stays above half of that from −2.18 to −0.28 eV, which reaches beyond those 1.5 eV. Within 1.5 eV of the Fermi level it is lowest (0.018) at +0.70 eV.", "The remaining notes are on the crystal's structure and ground state.", "In its magnetic order, a distortion shifts atoms by up to 0.01 Å, which is averaged out in the structure that is given."]}, "run_times": {"this_property": ["Our DFT code, r²SCAN single point with density of states (17 atoms, 7×7×7 k-mesh, 12×12×12 k-mesh for the density of states, spin-polarised): 1.7 min on 16 vCPUs (AMD EPYC)."]}}